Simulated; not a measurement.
{"step": "NH2* + NH* → NH3* + N*", "face": "Ru(10-15)", "about": "Part of a network of reactions for the thermal atomic layer deposition of Ru on itself. The slab was cut from the crystal at rev-vdW-DF2's lattice (a = 2.711, c = 4.276 Å), and is 7.2 Å thick, with its lowest 50% of atoms held. It has narrow (0001) terraces, between steps of both close-packed sorts. In rev-vdW-DF2's tests of this slab with Cl, CO and an adatom, a finer k-mesh than the energies' moved an energy of adsorption by up to 0.01 eV (0.6%), a wider cell (where the site was the same) by 0.01 eV (0.6%), and more held layers by 0.13 eV (7.0%), where the percentages are of those energies' mean size.", "method": "Plane-wave PAW DFT in our DFT code. rev-vdW-DF2 made the structures and vibrations, from starts that learned potentials proposed, and r²SCAN+rVV10, optB88-vdW and RPBE are single points on those structures. optB88-vdW is close kin to rev-vdW-DF2, so their agreement shows little, and RPBE has no dispersion, so it binds large fragments too weakly. A star marks what is adsorbed. Each fragment is alone in its cell on a clean face, where a film that grows is crowded and rough. Energies are electronic, with no zero-point energy unless they say so. The slab is Ru80, with its lowest 40 atoms held, in a cell of 1.35 nm² by 22.5 Å, with a dipole correction. Its k-mesh is 2×2 shifted for structures and 3×3 for energies, which are extrapolated from a Gaussian smearing of 0.2 eV. Each energy had a search for lower electronic states. rev-vdW-DF2's also tested for a magnet, and the other methods have spin only where it found one. Wavenumbers are with the slab held still, so by the reduced mass the stretch of a bond to one of its atoms is too low, by up to about half where that atom is much the lighter. Reactants and products are each at their lowest found, and apart, from runs that aren't among those timed here. Atoms count as bonded within 1.22 times the sum of their covalent radii plus 0.1 Å, and hollows of different stacking aren't told apart.", "search": "The learned potential PET-MAD began 18 scans and 40 guesses with the bonds half made, and refined the lowest, which it also tried at 24 other places. Another learned potential climbed from 32 copies of the lowest tops. DFT tried 1 of the lowest paths, and a lower one may exist. Moves between sites and conformers are taken to be faster than the step. One calculator jumped between all these structures, which is the likely cause of any warning on its trajectory's energy.", "known_errors": ["Against 15 barriers of small molecules on Ru, Rh, Ir and NiAl, derived from measurements (three are those of functionals that match molecular beams, one of them RPBE), the mean absolute error was 0.41 eV (46% of the mean size) in rev-vdW-DF2, 0.50 (55%) in r²SCAN+rVV10, 0.35 (39%) in optB88-vdW and 0.16 (18%) in RPBE. On average rev-vdW-DF2 put the 7 from the gas 0.56 eV (77%) too low, the 5 splittings on the surface 0.29 eV (31%) too low and the 3 recombinations 0.28 eV (22%) too high. In rev-vdW-DF2, 29 differences between them of over 0.2 eV (0.87 on average) were 58% off, and 86% had the right sign. So rev-vdW-DF2 missed our pass mark (0.2 eV and 25%, with differences under 50% off and 85% right in sign). RPBE met it. Trends between faces are barely tested. No measured case had a halogen, a precursor or a large ligand, or was on Mo or a silicide.", "A random 162 steps were searched again on PET-MAD alone, about three times as hard and from another seed. In rev-vdW-DF2 its top was over 0.1 eV lower (about 14% of a typical barrier) in 24, and that much higher in 11. Only 10 of the lower ones were converged saddles that lead to the products, and those were at most 0.5 eV lower.", "As a test of the program alone, VASP made r²SCAN+rVV10 single points on the same structures for 1099 steps of smaller fragments without spin. Its barriers differed from our DFT code's by a mean 0.004 eV (0.6% of their mean size), and by at most 0.03."], "outcome": "The top is a saddle that was converged on DFT's forces, with a negative curvature along its mode. DFT relaxations from its two sides gave the structures before and after it. Those could stop at 0.05 eV/Å, so either may be a shelf and no true minimum.", "top_above_the_reactants_eV": {"rev-vdW-DF2": 1.11, "r²SCAN+rVV10": 1.11, "optB88-vdW": 1.12, "RPBE": 1.24, "range": "0.13 eV, 11% of their mean size (0.01 eV without RPBE)"}, "reaction_energy_eV": {"rev-vdW-DF2": 0.33, "r²SCAN+rVV10": 0.29, "optB88-vdW": 0.29, "RPBE": 0.27, "range": "0.06 eV, 20% of their mean size (0.04 eV without RPBE)", "signs": "agree"}, "rates": {"about": "By transition-state theory, at kT/h over the highest in free energy of the top and the two sides, with no tunnelling, diffusion or count of equivalent paths. Where two fragments meet, a constant is per site, and is to be multiplied by both coverages. The adsorbate's atoms vibrate harmonically on a rigid slab, with imaginary modes and those under 50 cm⁻¹ raised to that, which understates the entropy of what is loosely bound.", "°C": [200, 300, 400], "forward": {"rev-vdW-DF2_zero_point_change_to_the_top_eV": -0.12, "rev-vdW-DF2_prefactor_over_the_top_at_300_°C_per_s": "5.3e+12", "log10_rate_constant_per_s": {"rev-vdW-DF2": [2.1, 4.0, 5.3], "r²SCAN+rVV10": [2.1, 4.0, 5.3], "optB88-vdW": [2.0, 3.9, 5.2], "RPBE": [0.8, 2.9, 4.4], "range": [1.3, 1.1, 0.9], "range_without_RPBE": [0.1, 0.1, 0.1]}}, "backward": {"rev-vdW-DF2_zero_point_change_to_the_top_eV": -0.16, "rev-vdW-DF2_prefactor_over_the_top_at_300_°C_per_s": "5.7e+11", "log10_rate_constant_per_s": {"rev-vdW-DF2": [5.1, 6.3, 7.1], "r²SCAN+rVV10": [4.7, 5.9, 6.8], "optB88-vdW": [4.6, 5.9, 6.7], "RPBE": [3.1, 4.6, 5.7], "range": [2.0, 1.7, 1.4], "range_without_RPBE": [0.5, 0.4, 0.4]}}}, "in_rev-vdW-DF2": {"apart": {"NH2*": "N to 2 Ru", "NH*": "N to 3 Ru", "NH3*": "N to 1 Ru", "N*": "N to 3 Ru"}, "along_the_path": {"before": {"eV_against_the_top_on_the_structures_mesh": -0.87, "parting_N4–H5_Å": 1.03, "forming_N1–H5_Å": 3.45, "bonded": "N to 2 Ru; N to 3 Ru"}, "top": {"eV_against_the_top_on_the_structures_mesh": 0.0, "parting_N4–H5_Å": 1.21, "forming_N1–H5_Å": 1.41, "bonded": "N to 1 Ru; N to 3 Ru"}, "after": {"eV_against_the_top_on_the_structures_mesh": -0.54, "parting_N4–H5_Å": 2.17, "forming_N1–H5_Å": 1.03, "bonded": "N to 1 Ru; N to 3 Ru"}}, "at_the_top": {"bonds_to_the_slab_Å": {"N1–Ru(s)": [2.06], "N4–Ru(s)": [1.95, 2.0, 2.02]}, "own_bonds_Å": {"N1–H2": 1.03, "N1–H3": 1.02, "N4–H5": 1.21}, "bader_charge_e": -0.91, "bader_charges_e": {"N1": -1.08, "H2": 0.36, "H3": 0.36, "N4": -1.02, "H5": 0.48}, "work_function_eV": {"clean": 4.87, "with_it": 4.55}, "d_band_centre_of_the_bonded_atoms_when_clean_eV": -1.48, "largest_move_of_a_slab_atom_Å": 0.13, "wavenumbers_cm-1": "1115i 112 294 418 434 465 476 662 688 723 1303 1347 1482 3334 3430", "structure_Å": "N1 0.00 0.00 1.58; H2 -0.53 0.80 1.94; H3 0.49 -0.44 2.36; N4 -1.52 -1.19 -0.10; H5 -0.93 -0.79 0.88; Ru(s) 1.12 0.45 -0.09; Ru(s) -0.91 -2.53 -1.46; Ru(s) -1.21 0.24 -1.48; Ru(s) -3.38 -1.40 -0.65"}}, "run_times": ["a search for a fragment's poses with the learned potential PET-MAD (83 atoms): 108 s on 16 vCPUs (Intel Xeon).", "a search for a step's saddles with the learned potential PET-MAD (85 atoms): 1,705 s on 16 vCPUs (AMD EPYC 9755).", "rev-vdW-DF2 search for a saddle and its ends in our DFT code, with the learned potential PET-MAD choosing the steps (85 atoms): 1,162 s on 16 vCPUs (AMD EPYC 9755).", "rev-vdW-DF2 relaxation of a slab in our DFT code (80 atoms): 45 s on 16 vCPUs (AMD EPYC).", "rev-vdW-DF2 single point on a slab in our DFT code, with a search for lower electronic states, 3 runs (80 to 85 atoms): 29 to 814 s each on 16 vCPUs (AMD EPYC, AMD EPYC 9755).", "r²SCAN+rVV10 single point on a slab in our DFT code, with a search for lower electronic states, 2 runs (80 to 85 atoms): 156 to 428 s each on 16 vCPUs (AMD EPYC, AMD EPYC 9755).", "optB88-vdW single point on a slab in our DFT code, with a search for lower electronic states, 2 runs (80 to 85 atoms): 54 to 96 s each on 16 vCPUs (AMD EPYC, Intel Xeon 6975P-C).", "RPBE single point on a slab in our DFT code, with a search for lower electronic states, 2 runs (80 to 85 atoms): 37 to 84 s each on 16 vCPUs (AMD EPYC, AMD EPYC 9755).", "searches for saddles and their ends with a learned potential, and not DFT (85 atoms): 27 s on one shared H100.", "rev-vdW-DF2 force constants of an adsorbate by finite differences in our DFT code (85 atoms): 1,401 s on 16 vCPUs (AMD EPYC 9755)."]}